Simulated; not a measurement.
{"formula": "SmP5O14", "space_group": "P2_1/c", "property": "relaxed structure and formation energy", "method": {"name": "r²SCAN", "program": "our DFT code", "known_error": "On compounds of trivalent lanthanides with 4f in the core in our tests, it missed measured volumes by 1.5% and five formation enthalpies by 0.1 eV per atom on average. Its competing phases and elements may have used any of our builds. Put on one zero, their energies agreed within 0.13 meV per atom in nine of ten, but about one magnetic run in fifty ended in another state."}, "notes": ["A learned potential took the relaxation's first steps, and DFT finished it. No distortion of lower symmetry was looked for, except any that an order of spins or orbitals brings, so the crystal may be unstable against one.", "The hull is built from a list of measured and predicted phases of these elements, in the same method. Most of those were relaxed by a learned potential and then loosely by DFT, which in a few left the potential's cell as it was.", "A label such as P1 counts that element's sites, in the structure's order.", "The formation energy is relative to rhombohedral Sm, black P (measured enthalpies usually start from red P or else from white P, which lies higher) and O₂ molecules.", "Sm is calculated as trivalent, with its 4f electrons held in the core, so their moment and levels are left out. Its PAW file is pslibrary's, regenerated with an added f projector that was set by agreement with VASP.", "Holding 4f in the core leaves false steps in formation energy from one lanthanide to the next. In our tests against measurement, and relative to La₂O₃, the sesquioxides in plain r²SCAN are bound too weakly by 0.4 eV for each Pr, 0.25 for Nd and 0.1 for Sm, and too strongly by up to 0.1 for Tb to Er and 0.2 for Tm. Gd's and Lu's, with 4f in the valence, are 0.15 and 0.2 too weak on that scale. The steps are smaller in alloys. The energy above the hull mostly cancels these steps. A frozen 4f shell overstates the lanthanides' contraction. In our r²SCAN tests against measured cells, insulators' volumes were typically 2% too large with Pr or Nd and 1 to 2% too small with Dy to Tm, against 0.5% too large with Y, La or Lu. Sm's empty 4f level may really lie below the conduction band, and narrow the gap.", "The gap in r²SCAN is usually too narrow, unless a real 4f level lies inside it."], "caution": "Some of these results are doubtful; see the notes after them.", "values": {"formation_energy_eV_per_atom": -2.538, "energy_above_hull_meV_per_atom": 0, "band_gap_eV": 6.34, "gap_is_direct": true, "least_direct_gap_eV": 6.34, "density_g_per_cm3": 3.45, "volume_Å3_per_atom": 12.75, "magnetic_order_without_4f_moments": "none", "dimensions_of_bonding": 3, "is_polar": false, "nearest_neighbours_Å": {"P–O": 1.46, "Sm–O": 2.37}, "neighbours": {"Sm": "8 O at 2.37 to 2.49 Å [SmO₈ square antiprism]", "P1, P2, P3, P4 and P5": "4 O at 1.46 to 1.62 Å", "O1, O2, O3, O6, O7, O8, O13 and O14": "1 P at 1.46 to 1.48 Å and 1 Sm at 2.37 to 2.49 Å", "O4, O5, O9, O10, O11 and O12": "2 P at 1.56 to 1.62 Å (131 to 140° apart)"}, "lowest_mixture_of_other_formulas": [{"formula": "SmP3O9", "space_group": "C222_1", "share_of_atoms": 0.65, "formation_energy_eV_per_atom": -2.722, "structure_is_from": "the Materials Project"}, {"formula": "P2O5", "space_group": "Pnma", "share_of_atoms": 0.35, "formation_energy_eV_per_atom": -2.118, "structure_is_from": "the Materials Project"}], "energy_above_that_mixture_meV_per_atom": -28}, "measured": ["Measured: volume 12.71 Å³/atom (diffraction)."], "structure": {"cell": {"a": 8.766, "b": 8.963, "c": 12.983, "beta": 90.64}, "sites": [["Sm", "4e", 0.2227, 0.1908, 0.0015], ["P", "4e", 0.0099, 0.5071, 0.7029], ["P", "4e", 0.1848, 0.745, 0.5], ["P", "4e", 0.2524, 0.5471, 0.1652], ["P", "4e", 0.2752, 0.5517, 0.8362], ["P", "4e", 0.492, 0.003, 0.8272], ["O", "4e", 0.0313, 0.6864, 0.9933], ["O", "4e", 0.0845, 0.119, 0.8515], ["O", "4e", 0.0883, 0.116, 0.1498], ["O", "4e", 0.0875, 0.5687, 0.2067], ["O", "4e", 0.1319, 0.6006, 0.7708], ["O", "4e", 0.2092, 0.5823, 0.4987], ["O", "4e", 0.2668, 0.0962, 0.3837], ["O", "4e", 0.2796, 0.0921, 0.609], ["O", "4e", 0.2752, 0.6932, 0.101], ["O", "4e", 0.295, 0.6851, 0.9128], ["O", "4e", 0.3606, 0.5794, 0.2588], ["O", "4e", 0.4139, 0.5818, 0.7647], ["O", "4e", 0.4164, 0.1158, 0.1237], ["O", "4e", 0.4223, 0.1242, 0.8876]], "relaxed_in": "r²SCAN", "before_relaxation": {"source": "a calculated one from the Materials Project", "space_group": "P2_1/c", "cell": {"a": 8.763, "b": 8.944, "c": 12.975, "beta": 90.37}, "sites": [["Sm", "4e", 0.2226, 0.1915, 0.0009], ["P", "4e", 0.0057, 0.504, 0.7031], ["P", "4e", 0.185, 0.7444, 0.5001], ["P", "4e", 0.2577, 0.5488, 0.165], ["P", "4e", 0.2708, 0.5517, 0.8359], ["P", "4e", 0.4953, 0.0019, 0.8277], ["O", "4e", 0.0318, 0.6869, 0.9963], ["O", "4e", 0.0865, 0.1174, 0.851], ["O", "4e", 0.0877, 0.1166, 0.1498], ["O", "4e", 0.0963, 0.5759, 0.2108], ["O", "4e", 0.1228, 0.5953, 0.775], ["O", "4e", 0.2089, 0.5817, 0.4995], ["O", "4e", 0.2694, 0.0947, 0.3856], ["O", "4e", 0.2786, 0.0927, 0.6105], ["O", "4e", 0.2798, 0.6921, 0.0981], ["O", "4e", 0.2908, 0.6877, 0.9099], ["O", "4e", 0.3714, 0.5811, 0.2547], ["O", "4e", 0.4035, 0.5822, 0.7598], ["O", "4e", 0.4169, 0.117, 0.1208], ["O", "4e", 0.4207, 0.1225, 0.8858]]}}, "notes_on_the_results": {"notes": ["Through its 8 O, Sm shares corners with 8 P. Through their 4 O, P1, P2 and P5 each share corners with 2 Sm and 2 P (P–O–P 131 to 140°). Through their 4 O, P3 and P4 each share corners with 1 Sm and 3 P (P–O–P 131 to 140°).", "Learned potentials relaxed some other structures of this formula and put them higher, and DFT didn't calculate them, so one may still be lower. The nearest is in space group P1, and is estimated to lie about 10 meV per atom higher.", "The relaxed crystal is itself among the listed phases, one from the Materials Project, and the Materials Project or the COD lists a sample in its space group.", "No moments survive from a start with parallel spins.", "The band gap is direct, at Γ."]}, "run_times": {"relaxation_and_ground_state": ["The learned potential PET-OMat, first guess at the structure, which DFT may not use (80 atoms): 18 s on 4 vCPUs (AMD EPYC).", "Our DFT code, r²SCAN single point, 2 runs (80 atoms): 22 s (12 k-points, spin-polarised) and 24 s (36 k-points) on 16 vCPUs (AMD EPYC).", "Our DFT code, r²SCAN relaxation (80 atoms, 12 k-points, 9 steps): 34 s on 16 vCPUs (AMD EPYC).", "Our DFT code, r²SCAN single point with band energies, 2 runs (80 atoms, 12 k-points): 18 s (bands at 5 k-points) and 48 s (bands at 49 k-points) on 16 vCPUs (AMD EPYC).", "Together these used 40 vCPU-minutes."]}}